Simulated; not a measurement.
{"formula": "CaIrGa", "space_group": "Pnma", "property": "plasma frequency and Fermi velocity", "method": {"name": "r²SCAN", "program": "The DFT code and BoltzTraP2 26.3.1", "known_error": "In our tests on 28 metals, its plasma frequencies missed the measured ones by 13% in the median and were mostly too high, most of all in the magnets Fe and FeSn, at 1.7 and 2.6 times the measured."}, "notes": ["BoltzTraP2 interpolated the bands from 2715 irreducible k-points. The sums over the Fermi surface are at 300 K, without spin–orbit coupling. The plasma frequency is Drude's, unscreened. All electrons are taken to have one mean free path λ, which isn't calculated. Correlations that make electrons heavier are left out."], "structure": {"cell": {"a": 7.233, "b": 4.4, "c": 7.231}, "sites": [["Ca", "4c", 0.0082, 0.25, 0.1865], ["Ir", "4c", 0.3234, 0.25, 0.9171], ["Ga", "4c", 0.1786, 0.25, 0.5968]], "relaxed_in": "r²SCAN", "starting_structure": "a calculated one from the Open Quantum Materials Database"}, "values": {"plasma_frequency_eV": 3.89, "rms_fermi_velocity_1e5_m_per_s": 5.15, "resistivity_times_mean_free_path_1e-16_ohm_m2": 17.6, "lowest_plasma_frequency_eV": 3.2, "highest_plasma_frequency_eV": 4.26, "resistivity_times_mean_free_path_along_best_axis_1e-16_ohm_m2": 14.5, "resistivity_times_mean_free_path_along_worst_axis_1e-16_ohm_m2": 25.3}, "ground_state": {"method": "r²SCAN", "program": "dft", "energy_above_hull_meV_per_atom": 0, "magnetic_order": "none"}, "notes_on_the_results": {"notes": ["The plasma frequency is 4.26 eV along b, 4.13 along c and 3.20 along a, with a root mean square of 3.89. On their own k-mesh, these sums have 0.42 states per eV and atom at the Fermi level.", "The resistivity times λ is 14.5 × 10⁻¹⁶ Ω m² along b, 16.2 along c and 25.3 along a, with a harmonic mean of 17.6."]}, "run_times": {"this_property": ["r²SCAN single point with band energies, 10 runs (12 atoms, 192 k-points): from 12 s (bands at 69 k-points) to 45 s (bands at 1,358 k-points) on 16 vCPUs (AMD EPYC), summing to 4.1 min.", "BoltzTraP2, band interpolation and Boltzmann transport, 5 runs (12 atoms): from 4 s (6 bands, 69 irreducible k-points) to 50 s (8 bands, 2,715 irreducible k-points) on 4 vCPUs (AMD EPYC), summing to 77 s.", "Together these used 70 vCPU-minutes."]}}